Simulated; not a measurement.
{"formula": "Na2B8O13", "space_group": "P2_1/c", "property": "relaxed structure and ground state", "method": {"name": "revPBE+D3", "program": "dft", "in_general": "The crystal is relaxed with density functional theory in a plane-wave PAW code, using revPBE+D3, with spin. That is revPBE, a GGA functional, with the D3(BJ) correction for dispersion forces. DFT starts from a learned potential's guess (PET-MAD or PET-OMat) where that lies near the starting structure, and from the starting structure too where the guess goes far. A few collinear magnetic orders are tried wherever a moment survives, and the relaxation keeps the starting symmetry unless such an order lowers it. All this is at 0 K, for perfectly ordered crystals, without zero-point energy, spin–orbit coupling or a Hubbard U."}, "values": {"volume_Å3_per_atom": 10.71, "density_g_per_cm3": 2.29, "formation_energy_eV_per_atom": -2.321, "band_gap_eV": 5.64, "least_direct_gap_eV": 5.64, "magnetic_order": "none"}, "structure": {"cell": {"a": 8.429, "b": 17.914, "c": 6.554, "beta": 95.3}, "sites": [["Na", "4e", 0.0309, 0.137, 0.4244], ["Na", "4e", 0.4376, 0.6001, 0.4555], ["B", "4e", 0.0335, 0.6723, 0.5201], ["B", "4e", 0.1806, 0.082, 0.9359], ["B", "4e", 0.1977, 0.0108, 0.5926], ["B", "4e", 0.2225, 0.2172, 0.9118], ["B", "4e", 0.2571, 0.5057, 0.7397], ["B", "4e", 0.2717, 0.7445, 0.9702], ["B", "4e", 0.3248, 0.6068, 0.9915], ["B", "4e", 0.4619, 0.2003, 0.4498], ["O", "4e", 0.0292, 0.1039, 0.0229], ["O", "4e", 0.0563, 0.2282, 0.8952], ["O", "4e", 0.1408, 0.062, 0.7202], ["O", "4e", 0.1831, 0.6902, 0.4627], ["O", "4e", 0.1772, 0.0319, 0.3851], ["O", "4e", 0.2135, 0.6741, 0.9676], ["O", "4e", 0.2622, 0.5573, 0.1453], ["O", "4e", 0.27, 0.0229, 0.0488], ["O", "4e", 0.2899, 0.1494, 0.9369], ["O", "4e", 0.3019, 0.2153, 0.4029], ["O", "4e", 0.3339, 0.5719, 0.7905], ["O", "4e", 0.4358, 0.7418, 0.4798], ["O", "4e", 0.4853, 0.6302, 0.0766]], "relaxed_in": "revPBE+D3", "starting_structure": "a measured one from the Crystallography Open Database", "before_relaxation": {"space_group": "P2_1/c", "cell": {"a": 8.429, "b": 17.796, "c": 6.542, "beta": 96.49}, "sites": [["Na", "4e", 0.0367, 0.1374, 0.4181], ["Na", "4e", 0.4234, 0.5994, 0.459], ["B", "4e", 0.0231, 0.6733, 0.5148], ["B", "4e", 0.1859, 0.0818, 0.9384], ["B", "4e", 0.199, 0.0115, 0.5938], ["B", "4e", 0.2327, 0.216, 0.9183], ["B", "4e", 0.2561, 0.5058, 0.7429], ["B", "4e", 0.2626, 0.7448, 0.9731], ["B", "4e", 0.3181, 0.6079, 0.9918], ["B", "4e", 0.4724, 0.2023, 0.4463], ["O", "4e", 0.0363, 0.1046, 0.0232], ["O", "4e", 0.0693, 0.2287, 0.9068], ["O", "4e", 0.1474, 0.0622, 0.7236], ["O", "4e", 0.171, 0.691, 0.4608], ["O", "4e", 0.1824, 0.0334, 0.3888], ["O", "4e", 0.2062, 0.6745, 0.969], ["O", "4e", 0.2563, 0.5578, 0.1435], ["O", "4e", 0.2702, 0.0218, 0.0526], ["O", "4e", 0.2964, 0.148, 0.9417], ["O", "4e", 0.3143, 0.2179, 0.403], ["O", "4e", 0.3257, 0.573, 0.7921], ["O", "4e", 0.4237, 0.7405, 0.4891], ["O", "4e", 0.4761, 0.6324, 0.0766]]}}, "measured": ["The calculation began from the structure of COD 8103738 (Zeitschrift fuer Kristallographie (149,1979-) 217 444 2002)."], "notes_on_the_results": {"notes": ["Relaxed Na₂B₈O₁₃: space group P2_1/c, 92 atoms in the primitive cell, 10.71 Å³ per atom, 2.29 g/cm³", "Neighbours: Na1 has 7 O at 2.28 to 2.85 Å [1 more O at 3.12 Å]. Na2 has 8 O at 2.49 to 2.83 Å. B1, B3, B4, B5, B6 and B8 have 3 O at 1.34 to 1.41 Å. B2 and B7 have 4 O at 1.46 to 1.53 Å. O1, O2, O3, O4, O10, O11, O12 and O13 have 2 B at 1.35 to 1.50 Å (116 to 134° apart) and 1 Na at 2.43 to 2.70 Å. O5 has 2 B at 1.39 and 1.41 Å (121° apart) and 1 Na at 2.28 Å. O6 and O9 have 2 B (1 at 1.34 to 1.35 and 1 at 1.52 to 1.53 Å) (118 to 121° apart) and 1 Na at 2.34 to 2.50 Å. O7 has 2 B at 1.37 and 1.48 Å (121° apart) and 2 Na at 2.52 and 2.85 Å. O8 has 2 B at 1.37 and 1.46 Å (131° apart) and 2 Na at 2.72 and 2.83 Å. The shortest Na–B distance is 2.83 Å and Na–Na 3.77 Å.", "Formation energy: −2.321 eV per atom, from bcc Na (space group Im-3m), α-rhombohedral B (space group R-3m) and O₂ molecules.", "Magnetism: no moments survive from a start with parallel spins.", "Band gap (revPBE+D3): 5.64 eV, direct, at Γ."]}, "run_times": {"this_calculation": ["The learned potential PET-MAD, first guess at the structure, which DFT may not use (92 atoms): 47 s on 4 vCPUs (AMD EPYC).", "revPBE+D3 single point, 2 runs (92 atoms): 28 s (48 k-points) and 54 s (12 k-points, spin-polarised) on 16 vCPUs (Intel Xeon).", "revPBE+D3 relaxation (92 atoms, 12 k-points, 8 steps): 30 s on 16 vCPUs (Intel Xeon).", "revPBE+D3 single point with band energies, 2 runs (92 atoms, 12 k-points): 15 s (bands at 5 k-points) and 48 s (bands at 34 k-points) on 16 vCPUs (Intel Xeon).", "s-dftd3, D3 dispersion energies at several volumes (92 atoms): 1 s on 4 vCPUs (AMD EPYC).", "Together these used 50 vCPU-minutes."]}}